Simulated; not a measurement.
{"formula": "GeO2", "space_group": "Pna2_1", "property": "surface energy and band edges", "of": {"face": "(0 1 1)", "terminations": ["half a plane of O, with O at 1.38 Å and Ge at 1.51 Å beneath it as cut", "half a plane of O, with O at 1.40 Å and Ge at 1.57 Å beneath it as cut"]}, "method": {"name": "r²SCAN on a slab, with HSE06 for the band edges that are marked so", "program": "dft", "known_error": "We haven't tested such a face's values against measurement."}, "notes": ["The cut leaves half of one plane on each side, and a face that ends in a whole plane can have very different values.", "The cut breaks 4.5 Ge–O (1.74 to 1.75 Å) bonds per nm², for the two new faces together.", "The slab's two sides differ, so its energy and stress are their means, and any pair of numbers is in the order of the terminations.", "The slab is bare and stoichiometric. A learned potential (PET-OMat) chose its cut and starting positions, from which r²SCAN relaxed it, with its middle held. A reconstruction may have been missed.", "The remaining notes are on the crystal's structure and ground state.", "The gap in r²SCAN is typically 20 to 30% too narrow, by our tests."], "caution": "Some of these results are doubtful; see the notes after them.", "structure": {"cell": {"a": 5.147, "b": 7.116, "c": 5.051}, "sites": [["Ge", "4a", 0.0668, 0.1247, 0], ["O", "4a", 0.0287, 0.08, 0.3379], ["O", "4a", 0.1111, 0.674, 0.4196]], "relaxed_in": "r²SCAN", "starting_structure": "a calculated one from the Alexandria database", "slab": {"atoms": 60, "thickness_A": 20.6, "surface_cell": {"a": 5.15, "b": 8.73, "gamma": 90.0}}}, "values": {"mean_surface_energy_J_per_m2": 0.63, "ionisation_energy_eV": null, "electron_affinity_eV": null, "mean_tensile_surface_stress_averaged_over_directions_N_per_m": 0.5, "outer_atoms_move_out_from_slab_middle_A": [{"O": -0.45}, {"O": -0.16}]}, "ground_state": {"method": "r²SCAN", "program": "dft", "energy_above_hull_meV_per_atom": 73, "magnetic_order": "none"}, "notes_on_the_results": {"notes": ["Once relaxed, the slab seems to have an electric field inside, which tilts its levels from one face to the other. So its levels are unreliable, and aren't given as values.", "Relaxing forms new Ge–O bonds of 1.74 Å in place of severed ones.", "It moves Ge atoms by up to 1.7 Å, so the values are of a face that has rearranged, and may no longer end as it was cut.", "The surface energy isn't converged with thickness: a thinner slab gives 0.7 J/m².", "The surface stress isn't converged with thickness: a thinner slab gives 1.1 N/m.", "The remaining notes are on the crystal's structure and ground state.", "The crystal lies 73 meV per atom above another structure of this formula, one from the Materials Project in space group P4_2/mnm."]}, "run_times": {"this_property": ["The learned potential PET-OMat, first guess at the structure, which DFT may not use (12 atoms): 8 s on 4 vCPUs (Intel Xeon).", "The learned potential PET-OMat, screening and relaxations of candidate slabs, 3 runs (at most 128 atoms): from 72 s (1 face) to 8.3 min (12 faces) on 16 vCPUs, summing to 11 min.", "r²SCAN single point, 7 runs: from 10 s (36 atoms, 16 k-points, cell with vacuum) to 3.0 min (60 atoms, 77 k-points, cell with vacuum) on 16 vCPUs, summing to 5.7 min.", "r²SCAN single point, 11 runs: from 6 s (12 atoms, 72 k-points) to 44 s (36 atoms, 12 k-points, cell with vacuum) on 4 vCPUs, summing to 3.7 min.", "r²SCAN relaxation in a fixed cell, 8 runs (cell with vacuum): from 16 s (36 atoms, 16 k-points, 5 steps) to 36 s (60 atoms, 8 k-points, 6 steps) on 16 vCPUs, summing to 3.5 min.", "r²SCAN single point with band energies, 4 runs (cell with vacuum): from 29 s (36 atoms, 16 k-points, bands at 28 k-points) to 90 s (36 atoms, 12 k-points, bands at 22 k-points) on 16 vCPUs, summing to 4.4 min.", "r²SCAN single point with band energies, 2 runs (12 atoms, bands at 1 k-point): 5 s (36 k-points) and 5 s (32 k-points) on 4 vCPUs.", "HSE06 single point with band energies (12 atoms, 36 k-points, bands at 3 k-points): 15 s on 16 vCPUs (AMD EPYC).", "HSE06 single point, 4 runs (cell with vacuum): from 17 s (24 atoms, 9 k-points) to 55 s (36 atoms, 6 k-points) on 16 vCPUs, summing to 2.1 min.", "Together these used 7.5 vCPU-hours.", "These runs were for 4 cuts of its faces together."]}}